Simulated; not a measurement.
{"formula": "ZrTiNi2", "space_group": "R-3m", "property": "relaxed structure and formation energy", "method": {"name": "r²SCAN", "program": "dft", "known_error": "On alloys and other crystals with few anions or none in our tests, it missed measured formation enthalpies by 0.05 eV per atom and volumes by 1.5% on average. Its competing phases and elements may have used any of our builds. Put on one zero, their energies agreed within 0.13 meV per atom in nine of ten, but about one magnetic run in fifty ended in another state."}, "notes": ["A learned potential took the relaxation's first steps, and DFT finished it. No distortion of lower symmetry was looked for, except any that an order of spins or orbitals brings, so the crystal may be unstable against one.", "The hull is built from a list of measured and predicted phases of these elements, in the same method. Most of those were relaxed by a learned potential and then loosely by DFT, which in a few left the potential's cell as it was.", "In our tests the cohesive energies of 22 transition metals missed by 0.4 eV per atom on average, and a compound carries its elements' errors in proportion.", "The states at the Fermi level are averaged over about 0.1 eV.", "The formation energy is relative to ω-Zr (lower in r²SCAN than its usual form), ω-Ti (lower in r²SCAN than its usual form) and ferromagnetic fcc Ni."], "caution": "Some of these results are doubtful; see the notes after them.", "structure": {"cell": {"a": 4.151, "c": 12.334}, "sites": [["Zr", "3a", 0, 0, 0], ["Ti", "3b", 0, 0, 0.5], ["Ni", "6c", 0, 0, 0.2145]], "relaxed_in": "r²SCAN", "before_relaxation": {"source": "a calculated one from the Alexandria database", "space_group": "R-3m", "cell": {"a": 4.19, "c": 12.339}, "sites": [["Zr", "3a", 0, 0, 0], ["Ti", "3b", 0, 0, 0.5], ["Ni", "6c", 0, 0, 0.2165]]}}, "values": {"formation_energy_eV_per_atom": -0.371, "energy_above_hull_meV_per_atom": 57, "cohesive_energy_eV_per_atom": 5.29, "band_gap_eV": 0.0, "states_at_fermi_level_per_eV_per_atom": 0.59, "unenhanced_sommerfeld_coefficient_mJ_per_K2_per_mol_of_atoms": 1.38, "density_g_per_cm3": 6.94, "volume_Å3_per_atom": 15.34, "magnetic_order": "none", "dimensions_of_bonding": 3, "is_polar": false, "nearest_neighbours_Å": {"Ti–Ni": 2.47, "Zr–Ni": 2.65}, "neighbours": {"Zr": "8 Ni (2 at 2.65 and 6 at 2.81 Å) and 6 Ti at 3.16 Å", "Ti": "6 Ni at 2.47 Å and 6 Zr at 3.16 Å", "Ni": "3 Ti at 2.47 Å, 4 Zr (1 at 2.65 and 3 at 2.81 Å) and 3 Ni at 2.67 Å"}, "lowest_mixture_of_other_formulas": [{"formula": "TiNi", "space_group": "Cmcm", "share_of_atoms": 0.5, "formation_energy_eV_per_atom": -0.4, "structure_is_from": "the Materials Project"}, {"formula": "ZrNi", "space_group": "Cmcm", "share_of_atoms": 0.5, "formation_energy_eV_per_atom": -0.456, "structure_is_from": "the Materials Project"}], "energy_above_that_mixture_meV_per_atom": 57}, "notes_on_the_results": {"notes": ["Another structure of this formula, one from Alexandria in space group P2_1/m, lies 51 meV per atom below the crystal. That structure has a formation energy of −0.423 eV per atom and 15.0 Å³ per atom, and is listed with 8 atoms in its primitive cell. On its own mesh of k-points, that structure's gap is zero in r²SCAN.", "No lower state came from starting with parallel or opposed spins."]}, "run_times": {"relaxation_and_ground_state": ["The learned potential PET-OMat, first guess at the structure, which DFT may not use (4 atoms): 11 s on 4 vCPUs (AMD EPYC).", "r²SCAN single point, 8 runs: from 6 s (4 atoms, 675 k-points, light settings) to 33 s (8 atoms, 392 k-points, spin-polarised, light settings) on 4 vCPUs (Intel Xeon), summing to 1.9 min.", "r²SCAN single point, 2 runs (8 atoms, spin-polarised, light settings): 13 s (392 k-points) and 15 s (350 k-points) on 16 vCPUs (Intel Xeon).", "r²SCAN relaxation (4 atoms, 675 k-points, 5 steps): 11 s on 4 vCPUs (Intel Xeon).", "r²SCAN relaxation (4 atoms, 3,584 k-points, 5 steps): 29 s on 16 vCPUs (Intel Xeon).", "r²SCAN single point with band energies (4 atoms, 800 k-points, bands at 366 k-points): 20 s on 4 vCPUs (Intel Xeon).", "Together these used 25 vCPU-minutes."]}}